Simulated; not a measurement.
{"formula": "LiSr3AuO6", "space_group": "R-3c", "property": "Bader charges", "method": {"name": "r²SCAN, with Bader's analysis of the density", "program": "our DFT code", "known_error": "In our tests on over 100 crystals, our DFT code's and VASP's mean charges of an element differed by 0.01 e in the median, and by about 0.3 e at most, in perchlorates, where our DFT code's match a calculation with all the electrons."}, "notes": ["A Bader charge is not an oxidation state: in a salt it's usually smaller, and in an alloy it also counts how the atoms share the space.", "Our own script averages the atoms' charges, and gives any maximum of the density on a bond between two like atoms of a non-metal or metalloid to those atoms.", "The values leave out spin–orbit coupling.", "The remaining notes are on the crystal's structure and ground state.", "In our tests on compounds of Rh, Ir, Pd, Pt or Au with oxygen or a halogen, the gap in r²SCAN was typically 30 to 50% narrower than HSE06's, which may itself be too wide."], "structure": {"cell": {"a": 9.657, "c": 11.214}, "sites": [["Li", "6a", 0, 0, 0.25], ["Sr", "18e", 0.3597, 0, 0.25], ["Au", "6b", 0, 0, 0], ["O", "36f", 0.0225, 0.1768, 0.3927]], "relaxed_in": "r²SCAN", "starting_structure": "a calculated one from the Open Quantum Materials Database"}, "values": {"mean_charges_e": {"Li": 0.91, "Sr": 1.6, "Au": 1.59, "O": -1.22}, "mean_basin_volumes_Å3": {"Li": 3.5, "Sr": 16.2, "Au": 11.5, "O": 14.6}}, "ground_state": {"method": "r²SCAN", "program": "our DFT code", "energy_above_hull_meV_per_atom": 0, "magnetic_order": "none"}, "run_times": {"this_property": ["Our DFT code, r²SCAN single point with Bader charges (22 atoms, 128 k-points): 27 s on 4 vCPUs (Intel Xeon)."]}}